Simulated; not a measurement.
{"formula": "Zr2TaAu", "space_group": "Pmmm", "property": "Bader charges", "method": {"name": "r²SCAN, with Bader's analysis of the density", "program": "our DFT code", "known_error": "In our tests on over 100 crystals, our DFT code's and VASP's mean charges of an element differed by 0.01 e in the median, and by about 0.3 e at most, in perchlorates, where our DFT code's match a calculation with all the electrons."}, "notes": ["A Bader charge is not an oxidation state: in a salt it's usually smaller, and in an alloy it also counts how the atoms share the space.", "Our own script averages the atoms' charges, and gives any maximum of the density on a bond between two like atoms of a non-metal or metalloid to those atoms.", "Electrons between the atoms, as in an electride, count as an atom's unless the density has a maximum there.", "The values leave out spin–orbit coupling."], "structure": {"cell": {"a": 3.243, "b": 3.561, "c": 6.95}, "sites": [["Zr", "2q", 0, 0, 0.2467], ["Ta", "1f", 0.5, 0.5, 0], ["Au", "1h", 0.5, 0.5, 0.5]], "relaxed_in": "r²SCAN", "starting_structure": "a calculated one from the Alexandria database"}, "values": {"mean_charges_e": {"Zr": 1.15, "Ta": -0.81, "Au": -1.49}, "mean_basin_volumes_Å3": {"Zr": 15.7, "Ta": 23.6, "Au": 25.3}}, "ground_state": {"method": "r²SCAN", "program": "our DFT code", "energy_above_hull_meV_per_atom": 87, "magnetic_order": "none"}, "run_times": {"this_property": ["Our DFT code, r²SCAN single point with Bader charges (4 atoms, 2,548 k-points): 30 s on 4 vCPUs (AMD EPYC)."]}}